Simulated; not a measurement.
{"formula": "Ca4Nb2O9", "space_group": "P2_1/c", "property": "refractive index and optical absorption", "method": {"name": "r²SCAN by independent particles, moved to HSE06's gap, without excitons, local fields, phonons or spin–orbit coupling", "program": "dft", "known_error": "In our tests on 54 crystals with direct gaps over 1.2 eV, it missed the refractive index measured below the gap by 3% on average, while Abbe numbers were about a quarter too high, and absorption near the edge was often only half the measured."}, "notes": ["The onsets share the error of HSE06's gap. In our tests on 35 oxides of early transition metals to which it gave over 4 eV, HSE06's gap was always wider than the measured one, mostly an edge of absorption, by 1.0 eV on average.", "The remaining notes are on the crystal's structure and ground state.", "A crystal with this formula and space group has been made, but this one began from another, predicted structure, and needn't have the same arrangement of atoms.", "In a wide-gap oxide of Ti, V, Nb, Ta, Mo or W, the gap in r²SCAN is typically 0 to 15% below the measured edge of absorption, by our tests."], "structure": {"cell": {"a": 7.925, "b": 5.793, "c": 18.387, "beta": 114.97}, "sites": [["Ca", "4e", 0.0777, 0.0687, 0.8338], ["Ca", "4e", 0.1596, 0.005, 0.6656], ["Ca", "4e", 0.2581, 0.5549, 0.0106], ["Ca", "4e", 0.4111, 0.0519, 0.1636], ["Nb", "2a", 0, 0, 0], ["Nb", "2b", 0.5, 0, 0], ["Nb", "4e", 0.3196, 0.517, 0.8308], ["O", "4e", 0.1066, 0.2122, 0.5549], ["O", "4e", 0.1531, 0.0483, 0.3804], ["O", "4e", 0.1466, 0.6665, 0.6001], ["O", "4e", 0.1834, 0.1751, 0.2421], ["O", "4e", 0.207, 0.7058, 0.2793], ["O", "4e", 0.2226, 0.5375, 0.4683], ["O", "4e", 0.4602, 0.1962, 0.9048], ["O", "4e", 0.4679, 0.0444, 0.6969], ["O", "4e", 0.4904, 0.7167, 0.9363]], "relaxed_in": "r²SCAN", "starting_structure": "a calculated one from the Materials Project"}, "values": {"refractive_index_at_long_wavelengths": 2.04, "electronic_permittivity": 4.16, "refractive_index_at_589_nm": 2.09, "refractive_index_at_589_nm_by_polarisation": {"perpendicular to the bc plane": 2.07, "along c": 2.09, "along b": 2.11}, "birefringence_at_long_wavelengths": 0.034, "birefringence_at_589_nm": 0.038, "abbe_number": 29, "onset_of_direct_absorption_at_1_per_μm_eV": 4.85, "onset_above_band_gap_eV": 0.24, "onset_of_direct_absorption_at_10_per_μm_eV": 5.06, "direct_absorption_at_589_nm_per_μm": 0, "efficiency_of_an_ideal_solar_cell_0.5_μm_thick_by_direct_absorption_percent": 0.0}, "ground_state": {"method": "r²SCAN", "program": "dft", "energy_above_hull_meV_per_atom": 15, "magnetic_order": "none"}, "notes_on_the_results": {"notes": ["Every transition is moved up by 1.04 eV, which makes the least direct gap 4.65 eV, as in HSE06. The band gap in HSE06 is 4.61 eV, and without phonons nothing is absorbed between the two.", "The transition across r²SCAN's least direct gap, at Γ, is forbidden or nearly so: its Kane energy 2|p|²/m is under 0.01 eV. The first transition at that point whose mean Kane energy is 1 eV or more lies 0.48 eV higher.", "Some polarisation reaches 1 per μm at 4.80 eV, and at 4.96 eV all of them do, a spread of 0.16 eV. The first polarisation lies along b and the last at 18° from a, 90° apart.", "Up to 12 eV, the mean ε₂, smoothed by 0.1 eV, has peaks of 6.4 at 6.5 eV and 5.5 at 9.8 eV.", "The remaining notes are on the crystal's structure and ground state.", "The crystal lies 15 meV per atom above another structure of this formula, one from the Materials Project in space group P2_1/c too but with its atoms arranged differently."]}, "run_times": {"this_property": ["HSE06 single point with band energies (60 atoms, 8 k-points, bands at 5 k-points): 38 s on 32 vCPUs (AMD EPYC).", "r²SCAN single point with independent-particle optics (60 atoms, 24 k-points, 12-point k-mesh for the optics, 528 bands, k·p interpolation between the k-points): 97 s on 16 vCPUs (AMD EPYC).", "r²SCAN single point with independent-particle optics (60 atoms, 24 k-points, 1 k-point for the optics, 219 empty bands): 45 s on 16 vCPUs (AMD EPYC).", "Together these used 58 vCPU-minutes."]}}